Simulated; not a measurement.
{"formula": "CaMnAl4SiO3(PO4)3(OH)5", "space_group": "C2/m", "property": "refractive index and optical absorption", "method": {"name": "r²SCAN+U by independent particles, moved to HSE06's gap, without excitons, local fields, phonons or spin–orbit coupling", "program": "dft", "known_error": "We have no test on magnets, and in our tests on 54 other crystals with direct gaps over 1.2 eV, it missed the refractive index measured below the gap by 3% on average."}, "notes": ["In a magnet one shift for all transitions is crude, and those within an ion's own shell, which colour many such crystals, are missing.", "The onsets share the error of HSE06's gap. We have no test on such salts of divalent manganese, and in our tests on ten ionic halides without moments, to which it gave 4 to 6 eV, HSE06 was 1.1 to 2.6 eV narrower than the measured band gap.", "The remaining notes are on the crystal's structure and ground state.", "In our tests on oxides of divalent Mn or Ni, the gap in r²SCAN with a U was mostly too narrow, by up to 1.8 eV.", "r²SCAN+U can choose the wrong magnetic order, or give one to a crystal that really has none."], "values": {"refractive_index_at_long_wavelengths": 1.65, "electronic_permittivity": 2.71, "refractive_index_at_589_nm": 1.66, "refractive_index_at_589_nm_by_polarisation": {"along b": 1.65, "at 30° from a": 1.66, "at 54° from c": 1.67}, "birefringence_at_long_wavelengths": 0.017, "birefringence_at_589_nm": 0.017, "abbe_number": 83, "onset_of_direct_absorption_at_1_per_μm_eV": 7.01, "onset_above_band_gap_eV": 0.81, "onset_of_direct_absorption_at_10_per_μm_eV": 8.41, "direct_absorption_at_589_nm_per_μm": 0, "efficiency_of_an_ideal_solar_cell_0.5_μm_thick_by_direct_absorption_percent": 0.0}, "structure": {"cell": {"a": 17.171, "b": 11.471, "c": 7.319, "beta": 113.78}, "sites": [["Ca", "4g", 0, 0.2424, 0], ["Mn", "4i", 0.2134, 0, 0.9474], ["Al", "8j", 0.1176, 0.3714, 0.7707], ["Al", "8j", 0.1322, 0.1337, 0.4978], ["H", "4i", 0.173, 0, 0.3024], ["H", "4i", 0.31, 0, 0.6263], ["H", "4i", 0.3614, 0, 0.9374], ["H", "8j", 0.046, 0.2903, 0.4536], ["Si", "4i", 0.4479, 0, 0.6628], ["P", "4i", 0.0337, 0, 0.7669], ["P", "8j", 0.2097, 0.2457, 0.194], ["O", "4i", 0.0929, 0, 0.6462], ["O", "4i", 0.0957, 0, 0.9849], ["O", "4i", 0.1776, 0, 0.4383], ["O", "4i", 0.3473, 0, 0.0564], ["O", "4i", 0.3674, 0, 0.7298], ["O", "4i", 0.4056, 0, 0.418], ["O", "8j", 0.0043, 0.3835, 0.7548], ["O", "8j", 0.0228, 0.1094, 0.2828], ["O", "8j", 0.0885, 0.2585, 0.5779], ["O", "8j", 0.1384, 0.2684, 0.9863], ["O", "8j", 0.1639, 0.2241, 0.3307], ["O", "8j", 0.2306, 0.1474, 0.7391], ["O", "8j", 0.2376, 0.3617, 0.8151]], "relaxed_in": "r²SCAN+U (U = 1.7 eV on Mn)", "starting_structure": "a calculated one from the Materials Project"}, "ground_state": {"method": "r²SCAN+U", "program": "dft", "energy_above_hull_meV_per_atom": 0, "magnetic_order": "antiferromagnetic"}, "notes_on_the_results": {"notes": ["Every transition is moved up by 1.05 eV, which makes the least direct gap 6.21 eV, as in HSE06. That is also its band gap.", "The transition across r²SCAN+U's least direct gap, at Γ, is weak: its Kane energy 2|p|²/m is 0.01 eV, as a mean over polarisations. The first transition at that point whose mean Kane energy is 1 eV or more lies 1.92 eV higher.", "Direct absorption that is under 1 per μm, but can still matter in a thick piece, begins at the least direct gap of 6.21 eV.", "Some polarisation reaches 1 per μm at 6.99 eV, and at 7.68 eV all of them do, a spread of 0.70 eV. The first polarisation lies along b and the last at 43° from a, 90° apart. In between, the strongest absorption falls back to 0.42 per μm, at 7.10 eV.", "Up to 13 eV, the mean ε₂, smoothed by 0.1 eV, has a peak of 3.2 at 12.1 eV."]}, "run_times": {"this_property": ["HSE06 single point with band energies (70 atoms, 12 k-points, bands at 3 k-points, spin-polarised): 1.9 min on 32 vCPUs (AMD EPYC).", "r²SCAN+U single point with independent-particle optics (70 atoms, 72 k-points, 36-point k-mesh for the optics, 365 bands, k·p interpolation between the k-points, spin-polarised): 4.4 min on 16 vCPUs (AMD EPYC).", "r²SCAN+U single point with independent-particle optics (70 atoms, 72 k-points, 1 k-point for the optics, 131 empty bands, spin-polarised): 5.0 min on 16 vCPUs (AMD EPYC).", "Together these used 3.5 vCPU-hours."]}}